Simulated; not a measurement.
{"formula": "ScTc2O8Cl", "space_group": "P-3m1", "property": "relaxed structure and formation energy", "method": {"name": "r²SCAN", "program": "dft", "known_error": "On oxides and halides in our tests, it missed measured formation enthalpies by 0.07 eV per atom and volumes by 1% on average. Its competing phases and elements may have used any of our builds. Put on one zero, their energies agreed within 0.13 meV per atom in nine of ten, but about one magnetic run in fifty ended in another state."}, "notes": ["A learned potential took the relaxation's first steps, and DFT finished it. No distortion of lower symmetry was looked for, except any that an order of spins or orbitals brings, so the crystal may be unstable against one.", "The hull is built from a list of measured and predicted phases of these elements, in the same method. Most of those were relaxed by a learned potential and then loosely by DFT, which in a few left the potential's cell as it was.", "In our tests the cohesive energies of 22 transition metals missed by 0.4 eV per atom on average, and a compound carries its elements' errors in proportion.", "The density takes Tc's mass number as 98.", "A label such as O1 counts that element's sites, in the structure's order.", "Our list of phases has no other structure of this formula, so none was compared.", "Technetium has no stable isotope, so this crystal is radioactive.", "The gap in r²SCAN is typically 20 to 30% too narrow, by our tests."], "values": {"formation_energy_eV_per_atom": -1.845, "energy_above_hull_meV_per_atom": 9, "cohesive_energy_eV_per_atom": 5.23, "band_gap_eV": 2.03, "gap_is_direct": false, "least_direct_gap_eV": 2.36, "density_g_per_cm3": 3.49, "volume_Å3_per_atom": 16.01, "magnetic_order": "none", "dimensions_of_bonding": 3, "is_polar": false, "nearest_neighbours_Å": {"Tc–O": 1.69, "Sc–O": 2.23, "Sc–Cl": 2.66}, "neighbours": {"Sc": "6 O at 2.23 Å and 2 Cl at 2.66 Å [ScO₆Cl₂ cube]", "Tc": "4 O (1 at 1.69 and 3 at 1.72 Å) [TcO₄ tetrahedron]", "O1": "1 Tc at 1.69 Å", "O2": "1 Tc at 1.72 Å and 1 Sc at 2.23 Å (Tc–O–Sc 180°)", "Cl": "2 Sc at 2.66 Å (180° apart)"}, "shortest_distances_of_other_pairs_Å": {"Sc–Tc": 3.95}, "lowest_mixture_of_other_formulas": [{"formula": "Tc2O7", "space_group": "Pbca", "share_of_atoms": 0.75, "formation_energy_eV_per_atom": -1.381, "structure_is_from": "the Materials Project"}, {"formula": "ScOCl", "space_group": "R-3m", "share_of_atoms": 0.25, "formation_energy_eV_per_atom": -3.274, "structure_is_by_analogy": true}], "energy_above_that_mixture_meV_per_atom": 9}, "structure": {"cell": {"a": 6.462, "c": 5.312}, "sites": [["Sc", "1a", 0, 0, 0], ["Tc", "2d", "1/3", "2/3", 0.2421], ["O", "2d", "1/3", "2/3", 0.5598], ["O", "6i", 0.1884, 0.8116, 0.1361], ["Cl", "1b", 0, 0, 0.5]], "relaxed_in": "r²SCAN", "before_relaxation": {"source": "a calculated one from the Alexandria database", "space_group": "P-3m1", "cell": {"a": 6.521, "c": 5.444}, "sites": [["Sc", "1a", 0, 0, 0], ["Tc", "2d", "1/3", "2/3", 0.2412], ["O", "2d", "1/3", "2/3", 0.5564], ["O", "6i", 0.1868, 0.8132, 0.1386], ["Cl", "1b", 0, 0, 0.5]]}}, "notes_on_the_results": {"notes": ["Through its 6 O and 2 Cl, Sc shares corners with 2 Sc and 6 Tc. Through its 4 O, Tc shares corners with 3 Sc.", "The formation energy is relative to hcp Sc (ferromagnetic in r²SCAN, unlike the real metal; the moments lower that metal by about 40 meV per Sc atom), hcp Tc, O₂ molecules and Cl₂ molecules.", "No moments survive from a start with parallel spins.", "The band gap is indirect, from L to Γ. The least direct gap lies at Γ."]}, "run_times": {"relaxation_and_ground_state": ["The learned potential PET-MAD, first guess at the structure, which DFT may not use (12 atoms): 13 s on 4 vCPUs (Intel Xeon).", "r²SCAN single point, 2 runs (12 atoms): 8 s (60 k-points, spin-polarised) and 14 s (243 k-points) on 4 vCPUs (Intel Xeon).", "r²SCAN relaxation (12 atoms, 60 k-points, 6 steps): 16 s on 4 vCPUs (Intel Xeon).", "r²SCAN single point with band energies, 2 runs (12 atoms, 60 k-points): 9 s (bands at 14 k-points) and 18 s (bands at 52 k-points) on 4 vCPUs (Intel Xeon).", "Together these used 5.2 vCPU-minutes."]}}